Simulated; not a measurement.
{"fragment": "SiH3SiH2", "formula": "Si2H5", "covered_by": "(EtCp)*, 3 in the cell, or 1.9 a nm²", "abbreviations": {"EtCp": "ethylcyclopentadienyl, C7H9"}, "face": "CoSi(100)", "about": "Part of a network of reactions for the thermal atomic layer deposition of CoSi on itself. The slab was cut from the crystal at rev-vdW-DF2's lattice (a = 4.419 Å), and is 7.5 Å thick, with its lowest 50% of atoms held and Co and Si outermost. In rev-vdW-DF2 it had the lowest surface energy, by only 1 to 3%, of 29 endings of 6 low-index faces that aren't polar, each in its smallest cell, at chemical potentials midway between those of the film's equilibria with its two neighbouring solids. In rev-vdW-DF2's tests of this slab with Cl, CO and an adatom, a finer k-mesh than the energies' moved an energy of adsorption by up to 0.008 eV (0.5%), a wider cell (where the site was the same) by 0.005 eV (0.3%), and more held layers by 0.01 eV (0.7%), where the percentages are of those energies' mean size. The clean slab has no moment in rev-vdW-DF2, but r²SCAN+rVV10 has a magnetic state that is 20 meV an atom lower, which isn't used.", "method": "Plane-wave PAW DFT in our DFT code. rev-vdW-DF2 made the structures and vibrations, from starts that learned potentials proposed, and r²SCAN+rVV10, optB88-vdW and RPBE are single points on those structures. optB88-vdW is close kin to rev-vdW-DF2, so their agreement shows little. RPBE has no dispersion, so it binds large fragments too weakly, to the slab and to each other. A star marks what is adsorbed. Energies are electronic, with no zero-point energy unless they say so. PET-MAD ran with D3 dispersion. The slab is Co64Si64, with its lowest 64 atoms held, in a cell of 1.56 nm² by 25 Å, with a dipole correction. Its k-mesh is 2×2 shifted for structures and 2×2 shifted for energies, which are extrapolated from a Gaussian smearing of 0.2 eV. Each energy had a search for lower electronic states. rev-vdW-DF2's also tested for a magnet, and the other methods have spin only where it found one. In a bond or a structure the slab's atoms are marked (s) and the layer's (l), and z is from the slab's highest atom under the layer alone. Atoms count as bonded within 1.22 times the sum of their covalent radii plus 0.1 Å, and hollows of different stacking aren't told apart. Wavenumbers are with the slab held still, so by the reduced mass the stretch of a bond to one of its atoms is too low, by up to about half where that atom is much the lighter. The layer is held still too, so the stretch of a heavy atom's bond to one of its light atoms can be several times too low. The layer's copies are spectators, and whatever the equation names is added to them. Every structure has that same count, which stay whole on the slab but are arranged anew, and its energy is taken against the layer alone, as its own search arranged it, which needn't be the lowest way. What is added can squeeze the spectators into the rest of a small cell, which can cost more than on a wide face at this coverage. Only a metal atom that is added, bare or in a complex, may bond to spectators, and not if one of its ligands is their like. Any other bond to one counts as another species, and so as another step. Whether such a layer would form, or last at a process's temperature, isn't tested here.", "the_layer_alone_in_rev-vdW-DF2": {"copies_by_their_bonds": {"C to 1 Co (×2); C to 1 Si": 3}}, "known_errors": ["Against 9 binding energies of H, O and small molecules on Ru, Rh and Ir, derived from measurements, the mean absolute error was 0.33 eV (29% of the mean size) in rev-vdW-DF2, 0.49 (43%) in r²SCAN+rVV10, 0.33 (29%) in optB88-vdW and 0.29 (25%) in RPBE. In rev-vdW-DF2, all of them were too strong. RPBE's error is mostly that of NH₃ and two alkanes, which it binds too weakly or not at all. In rev-vdW-DF2, 7 differences between them of over 0.2 eV (0.61 on average) were 25% off, and 100% had the right sign. So rev-vdW-DF2 missed our pass mark (0.2 eV and 25%, with differences under 50% off and 85% right in sign). Trends between faces are barely tested. No measured case had a halogen, a precursor or a large ligand, or was on Mo or a compound.", "That check is of clean faces. Among spectators only two values were checked, water's binding among O on Ru and CO's barrier to burning among O on Rh (with 0.44 of a layer, against the measured 0.5), and the mean absolute error was 0.18 eV (20% of the mean size) in rev-vdW-DF2, 0.33 (37%) in r²SCAN+rVV10, 0.18 (21%) in optB88-vdW and 0.27 (30%) in RPBE. These are too few for a pass.", "A lower arrangement may exist. A fragment that is no step's reactant has seldom had such a start.", "Of 161 random states and tops on covered faces, a search twice as long from another seed found one lower by over 0.1 eV for 29 (18%), by 1.12 eV at most, and only a higher one for 25. It found one for 1 of the 2 that had none.", "In 14 random cases with no spin in the narrower cells, VASP's r²SCAN+rVV10 gave the saddles' heights over their two ends within 0.008 eV of this program's on average (1.0% of their mean size), and 0.04 eV at worst."], "search": "The learned potential PET-MAD relaxed 72 starts, and then 32 changes to the lowest. Some were set aside, as it bonded to a spectator (7 starts); it broke up (5 starts). Another learned potential relaxed the lowest again. DFT relaxed 4 of the proposed structures.", "reaction": "2 SiH4(g) → SiH3SiH2* + 1.5 H2(g)", "its_energy_eV": {"covered": {"rev-vdW-DF2": -2.45, "r²SCAN+rVV10": -2.79, "optB88-vdW": -2.17, "RPBE": -1.23, "range": "1.56 eV, 72% of their mean size (0.62 eV without RPBE)", "signs": "agree"}, "clean": {"rev-vdW-DF2": -2.43, "r²SCAN+rVV10": -2.8, "optB88-vdW": -2.12, "RPBE": -1.5}}, "rise_from_the_clean_face_eV": {"rev-vdW-DF2": -0.02, "r²SCAN+rVV10": 0.0, "optB88-vdW": -0.05, "RPBE": 0.27, "range": "0.32 eV, of values near zero (0.05 eV without RPBE)", "signs": "differ, but only by RPBE's"}, "in_rev-vdW-DF2": {"bonded": "Si to 2 Co and 3 Si; H to 1 Co (×2); Si to 1 Co and 1 Si", "bonded_on_the_clean_face": "Si to 2 Co and 3 Si; H to 1 Co (×2); Si to 1 Co and 1 Si", "bonds_to_the_slab_Å": {"Si1–Co(s)": [2.27, 2.36], "Si1–Si(s)": [2.78, 2.79, 2.92], "H2–Co(s)": [1.57], "Si4–Co(s)": [2.3], "Si4–Si(s)": [2.86], "H5–Co(s)": [1.53]}, "own_bonds_Å": {"Si1–H2": 1.8, "Si1–H3": 1.51, "Si1–Si4": 2.41, "Si4–H5": 1.81, "Si4–H6": 1.51, "Si4–H7": 1.51}, "bader_charge_e": -0.04, "bader_charges_e": {"Si1": 1.02, "H2": -0.38, "H3": -0.64, "Si4": 1.59, "H5": -0.34, "H6": -0.65, "H7": -0.65}, "work_function_eV": {"the_layer_alone": 4.06, "with_it": 4.2}, "wavenumbers_cm-1": "110 156 202 264 292 380 430 454 479 617 641 652 677 811 870 903 1673 1770 2022 2059 2067", "to_the_nearest_spectators_Å": ["H5–H(l) 2.30", "H7–H(l) 2.63", "H3–H(l) 2.90"], "structure_Å": "Si1 0.00 0.00 1.32; H2 -1.78 0.20 1.48; H3 0.16 -1.02 2.41; Si4 0.79 2.18 1.98; H5 1.59 3.68 1.36; H6 -0.35 2.84 2.71; H7 1.86 1.98 3.03; Co(s) 0.70 -0.51 -0.88; Si(s) -0.35 1.70 -0.86; Si(s) 2.34 1.01 -0.11; Si(s) -0.91 -2.18 -0.18; Co(s) -1.79 0.03 -0.08; Co(s) 1.30 3.13 -0.05; H(l) 3.34 5.01 2.03; H(l) 4.45 1.76 2.68; H(l) -1.11 -3.61 2.67"}, "notes": ["Some of the clean face's values are from a cell of another width."], "run_times": ["a search for a fragment's layers with the learned potential PET-MAD (288 atoms): 15,707 s on 16 vCPUs (AMD EPYC).", "anneals by molecular dynamics, and relaxations with a learned potential, and not DFT (176 atoms): 137 s on one shared H100.", "relaxations with a learned potential, and not DFT, 2 runs (176 to 183 atoms): 2 s each on one shared H100.", "rev-vdW-DF2 relaxation of a slab in our DFT code, 8 runs (176 to 183 atoms): 297 to 659 s each on 16 vCPUs (AMD EPYC, Intel Xeon).", "rev-vdW-DF2 single point on a slab in our DFT code, with a search for lower electronic states, 4 runs (176 to 183 atoms): 99 to 3,667 s each on 16 vCPUs (AMD EPYC, Intel Xeon).", "a search for a fragment's poses with the learned potential PET-MAD (135 atoms): 300 s on 16 vCPUs (AMD EPYC).", "a search for a fragment's poses among spectators with the learned potential PET-MAD (183 atoms): 1,122 s on 16 vCPUs (AMD EPYC).", "r²SCAN+rVV10 single point on a slab in our DFT code, with a search for lower electronic states, 2 runs (176 to 183 atoms): 273 to 309 s each on 16 vCPUs (AMD EPYC).", "optB88-vdW single point on a slab in our DFT code, with a search for lower electronic states, 2 runs (176 to 183 atoms): 73 to 111 s each on 16 vCPUs (AMD EPYC, Intel Xeon).", "RPBE single point on a slab in our DFT code, with a search for lower electronic states, 2 runs (176 to 183 atoms): 35 to 51 s each on 16 vCPUs (AMD EPYC).", "rev-vdW-DF2 force constants of an adsorbate by finite differences in our DFT code, 2 runs (183 atoms): 424 to 708 s each on 16 vCPUs (AMD EPYC)."]}